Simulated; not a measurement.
{"formula": "Sr7O(BO3)4", "space_group": "C2/c", "property": "refractive index and optical absorption", "method": {"name": "r²SCAN by independent particles, moved to HSE06's gap, without excitons, local fields, phonons or spin–orbit coupling", "program": "dft", "known_error": "In our tests on 54 crystals with direct gaps over 1.2 eV, it missed the refractive index measured below the gap by 3% on average, while Abbe numbers were about a quarter too high, and absorption near the edge was often only half the measured."}, "notes": ["Coordinates of k are in the reciprocal axes of the conventional cell.", "The remaining notes are on the crystal's structure and ground state.", "The gap in r²SCAN is typically 20 to 30% too narrow, by our tests."], "structure": {"cell": {"a": 8.335, "b": 19.047, "c": 8.303, "beta": 90.15}, "sites": [["Sr", "4e", 0, 0.0028, 0.25], ["Sr", "4e", 0, 0.1732, 0.25], ["Sr", "4e", 0, 0.4823, 0.25], ["Sr", "8f", 0.1044, 0.3258, 0.97], ["Sr", "8f", 0.2225, 0.1784, 0.6453], ["B", "8f", 0.0987, 0.1186, 0.9346], ["B", "8f", 0.1826, 0.3884, 0.6484], ["O", "4e", 0, 0.2986, 0.25], ["O", "8f", 0.0324, 0.0859, 0.5037], ["O", "8f", 0.0986, 0.4201, 0.526], ["O", "8f", 0.1034, 0.1929, 0.9457], ["O", "8f", 0.1933, 0.3133, 0.6465], ["O", "8f", 0.2189, 0.0863, 0.8498], ["O", "8f", 0.2413, 0.4214, 0.781]], "relaxed_in": "r²SCAN", "starting_structure": "a calculated one from the Open Quantum Materials Database"}, "values": {"refractive_index_at_long_wavelengths": 1.72, "electronic_permittivity": 2.94, "refractive_index_at_589_nm": 1.73, "refractive_index_at_589_nm_by_polarisation": {"at 39° from a": 1.73, "at 39° from c": 1.73, "along b": 1.74}, "birefringence_at_long_wavelengths": 0.014, "birefringence_at_589_nm": 0.014, "abbe_number": 58, "onset_of_direct_absorption_at_1_per_μm_eV": 6.27, "onset_above_band_gap_eV": 0.49, "onset_of_direct_absorption_at_10_per_μm_eV": 7.2, "direct_absorption_at_589_nm_per_μm": 0, "efficiency_of_an_ideal_solar_cell_0.5_μm_thick_by_direct_absorption_percent": 0.0}, "ground_state": {"method": "r²SCAN", "program": "dft", "energy_above_hull_meV_per_atom": 49, "magnetic_order": "none"}, "notes_on_the_results": {"notes": ["Every transition is moved up by 1.08 eV, which makes the least direct gap 5.77 eV, as in HSE06. That is also its band gap.", "The transition across r²SCAN's least direct gap, at the zone-boundary point k = (0, 1, 0), is forbidden or nearly so: its Kane energy 2|p|²/m is under 0.01 eV. The first transition at that point whose mean Kane energy is 1 eV or more lies 1.46 eV higher.", "Direct absorption that is under 1 per μm, but can still matter in a thick piece, begins at the least direct gap of 5.77 eV.", "Some polarisation reaches 1 per μm at 6.24 eV, and at 6.36 eV all of them do, a spread of 0.11 eV. The first polarisation lies at 8° from c and the last along b, 90° apart.", "Up to 13 eV, the mean ε₂, smoothed by 0.1 eV, has a peak of 3.7 at 10.8 eV.", "The onsets share the error of HSE06's gap. In our tests on crystals other than halides to which it gave 4 to 6 eV, HSE06 missed 14 measured band gaps by 0.4 eV on average, nearly always too narrow, and 28 edges of absorption by as much, either way."]}, "run_times": {"this_property": ["HSE06 single point with band energies (48 atoms, 12 k-points, bands at 3 k-points): 35 s on 32 vCPUs (AMD EPYC).", "r²SCAN single point with independent-particle optics (48 atoms, 32 k-points, 372 bands, k·p interpolation between the k-points): 87 s on 16 vCPUs (AMD EPYC).", "r²SCAN single point with independent-particle optics (48 atoms, 32 k-points, 1 k-point for the optics, 159 empty bands): 37 s on 16 vCPUs (AMD EPYC).", "Together these used 52 vCPU-minutes."]}}